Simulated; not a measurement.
{"formula": "Cs2KFeF6", "space_group": "Fm-3m", "property": "lattice thermal conductivity", "of": {"temperature_K": 300}, "method": {"name": "the phonons' Boltzmann equation with three-phonon, four-phonon and isotope scattering but none by spins, and wave-like tunnelling between branches, on forces from r²SCAN+U", "program": "The DFT code, phono3py 4.13 and FourPhonon 1.3, with our own scripts for the force constants", "known_error": "In our tests near 300 K, some in PBEsol, crystals that were too anharmonic for this method or had imaginary modes came out at 0.3 to 4 times the measured value."}, "notes": ["The crystal is taken as perfectly ordered, and any mixing of its elements on one kind of site, as in a solid solution, would usually lower the conductivity, and greatly if their masses differ widely.", "The forces are those of the ferromagnetic state that was calculated, at 0 K. Heat that the spins carry is left out, and so is their scattering of phonons. That scattering would lower the lattice's part, above all where the spins are disordered. In our test at 300 K, MnF₂, MnO and MnTe, and NiO and Fe₂O₃ with a U, came out at 0.7 to 1.4 times their measured conductivities, but Cr₂O₃ at 3.4 times.", "Wavevectors q are in the reciprocal axes of the conventional cell.", "The remaining notes are on the crystal's structure and ground state.", "In our tests on five chlorides and bromides, the gap in r²SCAN with a U was up to 1.5 eV too narrow. We have tested no fluoride, whose gap may be several eV too narrow.", "r²SCAN+U can choose the wrong magnetic order, or give one to a crystal that really has none."], "caution": "Some of these results are doubtful; see the notes after them.", "values": {"conductivity_W_per_m_K": null}, "structure": {"cell": {"a": 9.044}, "sites": [["Cs", "8c", 0.25, 0.25, 0.25], ["K", "4a", 0, 0, 0], ["Fe", "4b", 0.5, 0.5, 0.5], ["F", "24e", 0.2844, 0, 0]], "relaxed_in": "r²SCAN+U (U = 2.5 eV on Fe)", "starting_structure": "a calculated one from the Materials Project"}, "ground_state": {"method": "r²SCAN+U", "program": "dft", "energy_above_hull_meV_per_atom": 0, "magnetic_order": "ferromagnetic", "kind_of_order_is_decided_in_this_method": false}, "notes_on_the_results": {"notes": ["The conductivity isn't settled, since at 300 K the calculated widths of its phonons are on average 9.8% of their frequencies, and we trust this perturbation theory only up to 8%. Without four-phonon scattering, whose calculated rates are unsure once they are so high, the mean width would be 2.7%. The fitted force constants give no imaginary phonon.", "The solution itself came to 1.16 W/(m K), as a mean over directions. That and the figures below may be far off, and count as no values. In our tests, crystals that were too anharmonic mostly came out at 0.4 to 0.9 times their measured conductivities, but CuI at 4 times. The force constants were fitted to the forces in 52 randomly displaced supercells, with Born charges found by perturbation theory with PBEsol+U, on the crystal as relaxed in that, with a U of 3.5 eV on Fe.", "The heat capacity is 2.02 MJ/(m³ K). In displacements as large as classical thermal motion's, the cubic forces are 25% of the harmonic ones. The strongest bonds set that figure, which says little of a loosely held atom. Over all the modes, most of which carry little heat, the phonons' widths are on average 9.8% of their frequencies, and would be 2.7% without four-phonon scattering. Four-phonon collisions make 26% of the scattering of those that carry the heat.", "Half of the heat is carried by phonons below 39 cm⁻¹, and nine tenths below 167, in a spectrum that reaches 513 and whose widest gap runs from 297 to 367. Half is carried by free paths of over 16 nm, in modes that hold 0.80% of the heat capacity. Half is carried by phonons that are faster than 1.9 km/s, and half by those that live longer than 7.2 ps. These medians follow whichever modes still carry the heat, so more scattering can raise them.", "By frequency, in steps of 50 cm⁻¹ from zero, the shares of the heat are 73, 13, 4, 2, 2 and 4%, with 3% above 300. By branch, counted from the lowest at each wavevector, the first 6 carry 24, 25, 30, 1, 0 and 2%, and the other 24 together 18%.", "These are the 8 modes with the largest shares of the heat on this mesh of 729 wavevectors, each with its number of equivalent wavevectors, its frequency, speed and lifetime, and their joint share: branch 3 at q = (1/9, 1/9, 1/9), ×8, 26 cm⁻¹, 3.5 km/s, 16 ps, 9.6%; branch 3 at q = (2/9, 0, 0), ×6, 33 cm⁻¹, 3.5 km/s, 16 ps, 6.6%; branch 3 at q = (1/3, 1/9, 1/9), ×24, 48 cm⁻¹, 2.7 km/s, 7.2 ps, 5.2%; branch 1 at q = (1/9, 1/9, 1/9), ×8, 16 cm⁻¹, 2.2 km/s, 21 ps, 4.9%; branch 2 at q = (1/9, 1/9, 1/9), ×8, 16 cm⁻¹, 2.2 km/s, 21 ps, 4.9%; branch 3 at q = (2/9, 2/9, 0), ×12, 42 cm⁻¹, 3.0 km/s, 7.7 ps, 3.9%; branch 2 at q = (1/3, 1/9, 1/9), ×24, 28 cm⁻¹, 2.0 km/s, 8.6 ps, 3.4%; branch 1 at q = (1/3, 1/9, 1/9), ×24, 27 cm⁻¹, 1.9 km/s, 9.0 ps, 3.2%. The modes nearest Γ also stand for the longer waves that the mesh misses, so their shares, and those of the lowest frequencies, depend on the mesh. The four-phonon rates are sampled at random, so the lifetime and share of a mode that is scattered mostly that way can be far off.", "It would be 47% higher without four-phonon scattering, the same with one isotope of each element, and the same by relaxation times, which treat every collision as resisting the flow. Tunnelling between modes gives 17% of it, or 0.20 W/(m K), which is left out of the shares of the heat above. Our own correction for the longest sound waves, which phono3py's mesh samples poorly, gives 12% of the conductivity. In grains of 100 nm, whose walls scatter every phonon, it is 0.98 W/(m K), or 84% as much. That includes 0.20 W/(m K) of tunnelling, which was calculated again with the walls' scattering added to the modes' widths. Of the heat in those grains, tunnelling aside, half is carried below 42 cm⁻¹ and nine tenths below 238, and the lowest three branches carry 74%. Tunnelling isn't calculated again for the mean values without four-phonon scattering and with one isotope of each element, but is held at 0.20 W/(m K).", "By the fitted force constants, the lowest optical mode at Γ is 66 cm⁻¹, with 100% of its kinetic energy on Cs; and the lowest mode of the waves that double the cell, at L, is 52 cm⁻¹, moving the atoms mostly across the wavevector, with 87% of its kinetic energy on Cs. A mode can be low because its atoms are heavy, so these shares needn't show which atom is held most loosely.", "At 300 K its phonons are strongly damped. Heat then also shifts their frequencies, which is left out, and can change the value by a third or more.", "A separate calculation of its harmonic spectrum, by frozen waves, found no imaginary mode at its own wavevectors.", "The remaining notes are on the crystal's structure and ground state.", "The magnetic order is undecided, since the lowest states are too close to rank with confidence.", "The gap depends on the order: in r²SCAN+U and on the same k-points, another state, with opposed spins and no net moment, has a gap that is 0.09 eV wider."]}, "run_times": {"this_property": ["Drawing of randomly displaced supercells: 1 s on 4 vCPUs (AMD EPYC).", "r²SCAN+U single point, 40 runs (spin-polarised): from 10 s (50 atoms, 4 k-points) to 19 s (50 atoms, 2×2×2 k-mesh) on 16 vCPUs (AMD EPYC), summing to 8.3 min.", "r²SCAN+U single point, 16 runs (spin-polarised): from 22 s to 45 s (both of those: 30 atoms, 2×2×2 k-mesh) on 4 vCPUs, summing to 7.6 min.", "PBEsol+U single point, 2 runs (10 atoms, spin-polarised): 7 s (4×4×4 k-mesh) and 8 s (6×6×6 k-mesh) on 4 vCPUs (AMD EPYC).", "PBEsol+U relaxation (10 atoms, 4×4×4 k-mesh, spin-polarised, 5 steps): 11 s on 4 vCPUs (AMD EPYC).", "PBEsol+U single point with band energies, 3 runs (10 atoms, 6×6×6 k-mesh, spin-polarised): from 9 s (bands at 11 k-points) to 11 s (bands at 20 k-points) on 4 vCPUs (AMD EPYC), summing to 31 s.", "PBEsol+U DFPT permittivity and Born charges with their ground state (10 atoms, 4×4×4 k-mesh, further k-points of its own for the field's response, spin-polarised): 27 s on 4 vCPUs (AMD EPYC).", "phono3py and FourPhonon, phonon Boltzmann transport with three-phonon scattering and randomly sampled four-phonon processes, after a fit of force constants to given forces (10 atoms, 729 three-phonon q-points): 49 s on 16 vCPUs (AMD EPYC).", "Together these used 3.0 vCPU-hours."]}}